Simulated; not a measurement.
{"formula": "Cu3Mg(OH)6Cl2", "space_group": "P-3m1", "property": "lattice thermal conductivity", "of": {"temperature_K": 600}, "method": {"name": "the phonons' Boltzmann equation with three-phonon, four-phonon and isotope scattering but none by spins, and wave-like tunnelling between branches, on forces from r²SCAN+rVV10", "program": "The DFT code, phono3py 4.13 and FourPhonon 1.3, with our own scripts for the force constants", "known_error": "In our tests near 300 K, some in PBEsol, crystals that were too anharmonic for this method or had imaginary modes came out at 0.3 to 4 times the measured value."}, "notes": ["The forces are those of the ferromagnetic state that was calculated, at 0 K. Heat that the spins carry is left out, and so is their scattering of phonons. That scattering would lower the lattice's part, above all where the spins are disordered. In our test at 300 K, MnF₂, MnO and MnTe, and NiO and Fe₂O₃ with a U, came out at 0.7 to 1.4 times their measured conductivities, but Cr₂O₃ at 3.4 times.", "Wavevectors q are in the reciprocal axes of the conventional cell.", "The remaining notes are on the crystal's structure and ground state.", "Without a U, the gap in r²SCAN+rVV10 of a compound with moments on an open d shell can be several times too narrow.", "r²SCAN+rVV10 can choose the wrong magnetic order, or give one to a crystal that really has none."], "caution": "Some of these results are doubtful; see the notes after them.", "values": {"conductivity_W_per_m_K": null}, "structure": {"cell": {"a": 6.196, "c": 5.717}, "sites": [["Cu", "3e", 0.5, 0, 0], ["Mg", "1a", 0, 0, 0], ["O", "6i", 0.1753, 0.8247, 0.1586], ["H", "6i", 0.2, 0.8, 0.3226], ["Cl", "2d", "1/3", "2/3", 0.628]], "relaxed_in": "r²SCAN+rVV10", "starting_structure": "a measured one from the Crystallography Open Database"}, "ground_state": {"method": "r²SCAN+rVV10", "program": "dft", "energy_above_hull_meV_per_atom": 0, "magnetic_order": "ferromagnetic", "kind_of_order_is_decided_in_this_method": false}, "notes_on_the_results": {"notes": ["The conductivity isn't settled, since the calculation gives its phonons a mean width of 18.6% of their frequencies, counting none as over 100%, which is too wide for the method, whose limit is 8%. That width may be the method's error, since the crystal has stiff bonds, with phonons up to 3638 cm⁻¹, and where such bonds swing, as in a molecular ion, this method can overstate four-phonon scattering. Without four-phonon scattering, whose calculated rates are unsure once they are so high, the mean width would be 2.9%. The fitted force constants give no imaginary phonon.", "Much of the heat would pass by tunnelling between modes, which this method overestimates in a crystal of weakly bound layers, chains or molecules. The solution itself came to 2.65 W/(m K), as a mean over directions. That and the figures below may be far off, and count as no values. In our tests, crystals that were too anharmonic mostly came out at 0.4 to 0.9 times their measured conductivities, but CuI at 4 times. The force constants were fitted to the forces in 78 randomly displaced supercells, with Born charges found by perturbation theory with PBEsol+U, on the crystal as relaxed in that, with a U of 7 eV on Cu.", "By direction, the solution came to 2.75 W/(m K) in the plane of a and b, and 2.45 along c. The lowest isn't settled, since much of it is tunnelling between modes, which this method overestimates across weakly bound layers or chains.", "The heat capacity is 3.12 MJ/(m³ K). In displacements as large as classical thermal motion's, the cubic forces are 27% of the harmonic ones. The strongest bonds set that figure, which says little of a loosely held atom. Over all the modes, most of which carry little heat, the phonons' widths are on average 18.6% of their frequencies, and would be 2.9% without four-phonon scattering. Four-phonon collisions make 23% of the scattering of those that carry the heat.", "Half of the heat is carried by phonons below 57 cm⁻¹, and nine tenths below 178, in a spectrum that reaches 3638 and whose widest gap runs from 959 to 3540. Half is carried by free paths of over 14 nm, in modes that hold 0.61% of the heat capacity. Half is carried by phonons that are faster than 2.9 km/s, and half by those that live longer than 4.4 ps. These medians follow whichever modes still carry the heat, so more scattering can raise them.", "By frequency, in steps of 50 cm⁻¹ from zero, the shares of the heat are 24, 53, 11, 4, 2, 1 and 2%, with 4% above 350. By branch, counted from the lowest at each wavevector, the first 6 carry 15, 33, 26, 1, 7 and 1%, and the other 48 together 17%.", "These are the 8 modes with the largest shares of the heat on this mesh of 441 wavevectors, each with its number of equivalent wavevectors, its frequency, speed and lifetime, and their joint share: branch 3 at q = (1/7, 0, 0), ×6, 51 cm⁻¹, 5.5 km/s, 10 ps, 10.6%; branch 2 at q = (1/7, 0, 0), ×6, 30 cm⁻¹, 3.3 km/s, 15 ps, 5.4%; branch 3 at q = (1/7, 0, 1/9), ×6, 56 cm⁻¹, 5.1 km/s, 6.9 ps, 4.8%; branch 3 at q = (0, 1/7, 1/9), ×6, 56 cm⁻¹, 5.1 km/s, 5.7 ps, 4.0%; branch 1 at q = (1/7, 0, 0), ×6, 23 cm⁻¹, 2.6 km/s, 13 ps, 3.0%; branch 2 at q = (0, 1/7, 1/9), ×6, 33 cm⁻¹, 3.1 km/s, 11 ps, 2.8%; branch 2 at q = (1/7, 1/7, 1/9), ×12, 54 cm⁻¹, 3.2 km/s, 5.5 ps, 2.5%; branch 2 at q = (1/7, 0, 1/9), ×6, 34 cm⁻¹, 3.1 km/s, 6.9 ps, 1.9%. The modes nearest Γ also stand for the longer waves that the mesh misses, so their shares, and those of the lowest frequencies, depend on the mesh. The four-phonon rates are sampled at random, so the lifetime and share of a mode that is scattered mostly that way can be far off.", "It would be 33% higher without four-phonon scattering, 1% higher with one isotope of each element, and the same by relaxation times. Tunnelling between modes gives 35% of it, or 0.92 W/(m K), which is left out of the shares of the heat above. Our own correction for the longest sound waves, which phono3py's mesh samples poorly, gives 11% of the conductivity. In grains of 100 nm, whose walls scatter every phonon, it is 2.34 W/(m K), or 88% as much. That includes 0.92 W/(m K) of tunnelling, which was calculated again with the walls' scattering added to the modes' widths. Of the heat in those grains, tunnelling aside, half is carried below 63 cm⁻¹ and nine tenths below 197, and the lowest three branches carry 69%. Tunnelling isn't calculated again for the mean values without four-phonon scattering and with one isotope of each element, but is held at 0.92 W/(m K).", "By the fitted force constants, the lowest optical mode at Γ is 93 cm⁻¹, with 78% of its kinetic energy on Cu and 16% on Cl; and the lowest mode of the waves that double the cell, at A, is 46 cm⁻¹, moving the atoms mostly perpendicular to c, with 65% of its kinetic energy on Cu and 24% on O. A mode can be low because its atoms are heavy, so these shares needn't show which atom is held most loosely.", "At 600 K its phonons are strongly damped. Heat then also shifts their frequencies, which is left out, and can change the value by a third or more. The widths and the four-phonon share may be too high, and the conductivity too low, since the crystal has stiff bonds, with phonons up to 3638 cm⁻¹, and where such bonds swing, as in a molecular ion, this method can overstate four-phonon scattering. Hydrogen's zero-point motion is large, and its effect on the force constants is left out. In our test, r²SCAN gave LiH 1.5 times its measured conductivity, and NaH 3 times a pressed pellet's.", "A separate calculation of its harmonic spectrum, by frozen waves, found no imaginary mode at its own wavevectors.", "The remaining notes are on the crystal's structure and ground state.", "The magnetic order is undecided, since the lowest states are too close to rank with confidence."]}, "run_times": {"this_property": ["Drawing of randomly displaced supercells: 2 s on 4 vCPUs (AMD EPYC).", "r²SCAN+rVV10 single point, 82 runs (spin-polarised): from 13 s (54 atoms, 9 k-points) to 39 s (90 atoms, 16 k-points) on 16 vCPUs (AMD EPYC), summing to 30 min.", "PBEsol+U single point, 4 runs (18 atoms, spin-polarised): from 8 s to 10 s (both of those: 36 k-points, light settings) on 4 vCPUs (AMD EPYC), summing to 38 s.", "PBEsol+U search for the lowest filling of the orbitals, 2 runs (18 atoms, 18 k-points, spin-polarised, light settings): 7 to 8 s each on 4 vCPUs (AMD EPYC).", "PBEsol+U relaxation (18 atoms, 4×4×4 k-mesh, spin-polarised, 9 steps): 28 s on 4 vCPUs (AMD EPYC).", "PBEsol+U relaxation (18 atoms, 243 k-points, spin-polarised, 2 steps): 9 s on 16 vCPUs (AMD EPYC).", "PBEsol+U single point with band energies (18 atoms, 243 k-points, bands at 53 k-points, spin-polarised): 10 s on 16 vCPUs (AMD EPYC).", "PBEsol+U single point with band energies (18 atoms, 243 k-points, bands at 16 k-points, spin-polarised): 19 s on 4 vCPUs (AMD EPYC).", "PBEsol+U DFPT permittivity and Born charges with their ground state (18 atoms, 5×5×5 k-mesh, further k-points of its own for the field's response, spin-polarised): 22 s on 16 vCPUs (AMD EPYC).", "phono3py and FourPhonon, phonon Boltzmann transport with three-phonon scattering and randomly sampled four-phonon processes, after a fit of force constants to given forces (18 atoms, 441 three-phonon q-points): 3.5 min on 16 vCPUs (AMD EPYC).", "Together these used 9.2 vCPU-hours."]}}